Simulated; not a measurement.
{"formula": "Y4SnGeN", "space_group": "Cmcm", "property": "Bader charges", "method": {"name": "r²SCAN, with Bader's analysis of the density", "program": "our DFT code", "known_error": "In our tests on over 100 crystals, our DFT code's and VASP's mean charges of an element differed by 0.01 e in the median, and by about 0.3 e at most, in perchlorates, where our DFT code's match a calculation with all the electrons."}, "notes": ["Sites are numbered by element in the order of the structure's list, and are given only where an element's atoms differ by 0.05 e or more.", "A Bader charge is not an oxidation state: in a salt it's usually smaller, and in an alloy it also counts how the atoms share the space.", "Our own script averages the atoms' charges, and gives any maximum of the density on a bond between two like atoms of a non-metal or metalloid to those atoms.", "Electrons between the atoms, as in an electride, count as an atom's unless the density has a maximum there.", "The values leave out spin–orbit coupling."], "caution": "The crystal's structure or ground state is in some doubt; see the notes after the results.", "structure": {"cell": {"a": 6.543, "b": 15.678, "c": 6.549}, "sites": [["Y", "4c", 0, 0.0802, 0.25], ["Y", "4c", 0, 0.412, 0.25], ["Y", "8d", 0.25, 0.25, 0], ["Sn", "4c", 0, 0.607, 0.25], ["Ge", "4c", 0, 0.8866, 0.25], ["N", "4c", 0, 0.2484, 0.25]], "relaxed_in": "r²SCAN", "starting_structure": "a calculated one from the Alexandria database"}, "values": {"mean_charges_e": {"Y": 1.64, "Sn": -2.26, "Ge": -2.27, "N": -2.02}, "charges_of_unlike_sites_e": {"Y1": 1.69, "Y2": 1.64, "Y3": 1.61}, "mean_basin_volumes_Å3": {"Y": 16.9, "Sn": 44.5, "Ge": 40.5, "N": 15.2}}, "ground_state": {"method": "r²SCAN", "program": "our DFT code", "energy_above_hull_meV_per_atom": 93, "magnetic_order": "ferromagnetic", "kind_of_order_is_decided_in_this_method": false}, "notes_on_the_results": {"notes": ["The remaining notes are on the crystal's structure and ground state.", "The magnetic order is undecided, since the lowest states are too close to rank with confidence. DFT often gives a metal weak moments that the real one lacks, so this one's may not be real."]}, "run_times": {"this_property": ["Our DFT code, r²SCAN single point with Bader charges (14 atoms, 288 k-points, spin-polarised): 37 s on 16 vCPUs (AMD EPYC)."]}}